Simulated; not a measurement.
{"defect": "a vacancy of O", "place": "9.3 Å from the electrode's outer plane at interface 1, in the amorphous HfO₂", "stack": "amorphous HfO₂ between Ru(0001) electrodes", "series": ["A vacancy of O, in a stack of amorphous HfO₂ between Ru(0001) electrodes, by its depth", "A vacancy of O in the middle of the oxide, for amorphous HfO₂ between electrodes, by the electrode"], "model": "The clean cell has 204 atoms and an area of 95 Å², with sides of 9.8 and 9.8 Å. It repeats the electrode and the oxide with no vacuum, so it's a shorted capacitor with two interfaces, whose outer planes of metal are 19.0 Å apart. The electrode is 5 atomic planes of hcp Ru(0001). It has r²SCAN's lattice. The oxide has its exact formula, with no further oxygen for the electrode. So thin a glass lies partly in layers along the electrodes. The learned potential PET-MAD melted the oxide and cooled it over 19 ps to its bulk's density, with springs that kept the electrode whole and the layers from mixing. r²SCAN took the lowest of 2 such stacks, tried 14 local disturbances on it (none of the last round lowered it by over 0.06 eV), and relaxed its atoms and period. It is one model, and a real interface has many structures. A barrier comes from a straight line through the oxide's inner potentials, extended towards the metal, though in a glass they can bend. ", "method": "Plane-wave PAW DFT, with waves that fade out about a cutoff of 510 eV and end at 561, a shifted 2×2×1 k-mesh and 0.2 eV of Gaussian smearing, extrapolated to none. The meta-GGA r²SCAN and the screened hybrid HSE06 each relaxed all the atoms, and the meta-GGA LAK is a single point on r²SCAN's structures. Each functional's last run had a search for lower electronic states, and a free spin unless a note says otherwise. A hybrid gives the oxide the widest gap of these, and is the least suited to the metal. The learned potential PET-MAD relaxed 14 starts at this site. r²SCAN relaxed 3 of the resulting forms and the unrelaxed site, and then the lowest with its ions moved as for a higher and a lower charge. HSE06 began from r²SCAN's lowest, from any near rival of another charge, from the unrelaxed site, and with those moves if a level lay near the Fermi level. Before r²SCAN's lowest form was chosen, another learned potential relaxed 64 distortions of the best so far, which gave no new form to try. The lattice is the clean stack's. Every formation energy includes r²SCAN's step to a 4×4×1 mesh, which is −0.00 eV. The oxide's band edges are its bulk's in the same functional, lined up by the potential at its inner atoms. A glass's lie in the tails of its bands. The cell is neutral, so any charge on the defect comes from the electrodes, whose Fermi level sets it. Every value is for this cell's 10.5 × 10¹³ defects per cm², with no correction to a lone defect. Inside the oxide that density favours smaller charges, lowers a positive defect's levels and raises a negative one's. No value has vibrations or temperature.", "known_errors": "Against 10 measured barriers for electrons, in stacks with stoichiometric interfaces, HSE06 was 1.34 eV off on average (42% of their size), mostly too low. That failed our check, as it did no better between like cases than predicting no change. Against 8 measured barriers for electrons, in stacks with oxidised interfaces, HSE06 was 0.80 eV off on average (25% of their size), mostly too low. That failed our check, as it did no better between like cases than predicting no change. A defect's shift of the barrier had the measured sign in 9 of 9 cases in HSE06, as a median over sites, though 7 of those medians were under 0.1 eV. No formation energy or size of a shift was checked. Where this model's barriers differ from a real gate's, a defect inside the oxide can take another charge there, and its energy differs by about its charge times that. In r²SCAN, doubling the cell's area (at one k-point) lowered the formation energies of charged defects inside the oxide by 0.07 to 0.21 eV in HfO₂ (four cases, averaging 3.5% of their mean size) and by 0.4 to 0.5 eV in SiO₂ (three, 23%). It moved two in amorphous Al₂O₃ by −0.1 and +0.7 eV, the second of which had rebuilt the small cell's glass, and two at an interface by up to 0.06 eV. A harder search, from other random starts, agreed within 0.02 eV in 22 of 23 sampled cases, and lowered one O vacancy in a glass by 1.4 eV (23%). Both used only PET-MAD. Further starts from another learned potential lowered 5 of 50 cases by over 0.1 eV, by a median of 0.4 eV (19%) and up to 4.8, and the method says whether this case had those. No search annealed, so a lower form can still be missed, above all in a glass.", "notes": ["In HSE06 and r²SCAN the bonding also changed over 5 Å from the defect (Hf126–O187), which is particular to this model, and the bands' shifts include that dipole.", "By a continuum model that is good to about a factor of two, with a charge of +2 its periodic copies raise the formation energy by roughly 0.3 eV, against a lone defect's between the same electrodes.", "With a free spin HSE06 makes a false magnet of this electrode (0.26 μB on its average atom), so its values here have no spin.", "In LAK the spins of far atoms differ from the clean stack's, which adds noise to that energy."], "conventions": "A formation energy exchanges atoms with O₂ molecules. Edges and peaks count from the Fermi level, and the near atoms' places from the defect, with z rising through the oxide from interface 1 to 2. The barrier runs from the Fermi level to the oxide's conduction edge, and HSE06's is for its own relaxed stack. The bands' shift fades towards a far electrode because the two are shorted. A peak is one in the density of Kohn–Sham states on the oxide's atoms near the defect, between −5 and +2.8 eV, and isn't a charge transition level. An orbital of both spins that lay wholly on those atoms would count as two states. The defect's charge state counts from the clean site, and is inferred from the count of electrons, the spin and the electrode's gain of Bader electrons, where those agree. Other charge states are given if they were found within 0.7 eV in r²SCAN, or 0.35 in HSE06. The electrode's gain is a tenth to four fifths of the charge, since the oxide's polarisation offsets part of it, and its outer layer can take part. The energy of moving this site's O atom elsewhere is the vacancy's formation energy plus that of the O in its new place, in a separate cell with r²SCAN's structure, so the two don't interact. A negative scavenging energy means that the electrode's interior would take it. An O that is added at the interface often takes another's site and pushes that one along it or into the oxide, so its energy depends on this model's structure.", "the_site_in_the_clean_stack_in_r²SCAN": [{"atom": "O199", "bonds_angstrom": ["Hf 1.98", "Hf 2.12", "Hf 2.51"], "bader_charge": -1.33}], "formation_energy_eV": {"HSE06": 3.08, "LAK": 3.66, "r²SCAN": 3.57}, "inferred_charge_state": {"HSE06": "+2", "LAK": "+2", "r²SCAN": "+2"}, "scavenging_energies_eV": {"between the electrode's inner atoms": {"HSE06": 4.15, "LAK": 4.76, "r²SCAN": 4.49}}, "moving_its_O_to_the_nearer_interface_eV": {"HSE06": -0.41, "LAK": 0.2, "r²SCAN": -0.08}, "electron_barrier_of_the_clean_interface_eV": {"HSE06": 2.27, "LAK": 1.93, "r²SCAN": 1.87}, "agreement_of_the_functionals": {"formation_energy": "the same sign in all, with a spread of 0.58 eV, or 17% of its mean size"}, "relaxed_structure": {"HSE06": {"bonds_angstrom": {"Hf83": {"O178": 1.95, "O123": 2.08, "O171": 2.09, "O172": 2.14, "O145": 2.15, "O109": 2.17}, "Hf164": {"O128": 1.99, "O135": 2.01, "O123": 2.04, "O109": 2.13, "O189": 2.17, "O81": 2.33, "O130": 2.47}, "Hf138": {"O113": 2.0, "O145": 2.04, "O106": 2.05, "O170": 2.08, "O76": 2.13, "O112": 2.22}}, "distances_across_the_vacancy_angstrom": {"Hf83–Hf164": {"now": 3.32, "clean": 3.19}, "Hf83–Hf138": {"now": 3.64, "clean": 3.31}, "Hf164–Hf138": {"now": 5.18, "clean": 4.49}}, "new_bonds_between_host_atoms_angstrom": {"Hf83–O123": 2.08, "O116–Hf185": 2.16, "Hf126–O187": 2.27, "O130–Hf164": 2.47}, "broken_bonds_angstrom": {"Hf94–O116": 2.95, "O123–Hf185": 3.54, "Hf126–O145": 3.34, "O128–Hf129": 3.31}, "largest_move_of_a_host_atom_angstrom": {"within 5 Å": 0.94, "beyond": 0.46}, "near_atoms_angstrom": {"Hf83": [0.49, -1.51, 1.34], "O128": [-1.4, 1.53, 0.25], "O123": [-1.33, -1.64, 0.33], "O145": [2.1, -1.22, -0.05], "Hf138": [2.32, 0.55, -1.03], "O106": [2.0, 1.47, 0.77], "Hf164": [-2.45, -0.03, 0.91], "O109": [-1.01, -0.39, 2.43], "O113": [1.32, -0.32, -2.52], "O76": [1.09, 2.12, -1.78], "Hf193": [-0.72, 2.78, -1.12], "O172": [1.97, -0.48, 2.48], "O81": [-2.99, -0.01, -1.36], "O171": [0.61, -3.26, 0.21], "O97": [-1.14, 1.31, -2.96], "O133": [-1.13, -2.41, -2.4], "O188": [0.19, 2.28, 2.77], "O178": [0.3, -2.5, 3.0], "O135": [-3.02, 1.07, 2.5], "O112": [3.55, 2.4, -1.12], "O170": [4.13, 0.14, -1.97], "O130": [-3.52, -1.62, 2.46], "O189": [-4.58, -0.07, 0.51]}}, "r²SCAN": {"bonds_angstrom": {"Hf83": {"O178": 1.94, "O123": 2.08, "O171": 2.08, "O172": 2.13, "O145": 2.14, "O109": 2.17}, "Hf164": {"O128": 1.99, "O135": 2.01, "O123": 2.04, "O109": 2.13, "O189": 2.18, "O81": 2.29, "O130": 2.46}, "Hf138": {"O113": 1.99, "O145": 2.04, "O106": 2.04, "O170": 2.08, "O76": 2.13, "O112": 2.22}}, "distances_across_the_vacancy_angstrom": {"Hf83–Hf164": {"now": 3.32, "clean": 3.18}, "Hf83–Hf138": {"now": 3.61, "clean": 3.31}, "Hf164–Hf138": {"now": 5.18, "clean": 4.55}}, "new_bonds_between_host_atoms_angstrom": {"Hf83–O123": 2.08, "O116–Hf185": 2.17, "Hf126–O187": 2.3, "O130–Hf164": 2.46}, "broken_bonds_angstrom": {"Hf94–O116": 2.84, "O123–Hf185": 3.53, "Hf126–O145": 3.24, "O128–Hf129": 3.28}, "largest_move_of_a_host_atom_angstrom": {"within 5 Å": 0.93, "beyond": 0.36}}}, "other_minima_without_the_electronic_search": {"HSE06": [{"eV_higher": 0.24}], "r²SCAN": [{"eV_higher": 0.36}]}, "electrons": {"HSE06": {"oxide_edges_nearest_the_defect_in_the_clean_stack_eV": {"valence": -3.11, "conduction": 2.45}, "those_edges_as_the_layer_of_defects_shifts_them_eV": {"valence": -3.54, "conduction": 2.01}, "peaks_that_it_adds_in_that_gap": "none found", "bader_electrons_gained_by_the_electrode": 0.77, "bader_charges": {"Hf83": 2.71, "Hf164": 2.7, "Hf138": 2.72}, "their_changes_from_the_clean_stack": {"Hf83": 0.01, "Hf164": -0.02, "Hf138": -0.04}, "shift_of_the_oxide's_bands_eV_by_distance_from_that_interface": {"4 Å": -0.24, "6 Å": -0.38, "10 Å": -0.38, "13 Å": -0.36, "15 Å": -0.19}}, "LAK": {"oxide_edges_nearest_the_defect_in_the_clean_stack_eV": {"valence": -2.5, "conduction": 2.08}, "those_edges_as_the_layer_of_defects_shifts_them_eV": {"valence": -2.94, "conduction": 1.64}, "peaks_that_it_adds_in_that_gap": "none found", "bader_electrons_gained_by_the_electrode": 0.81, "bader_charges": {"Hf83": 2.71, "Hf164": 2.71, "Hf138": 2.72}, "their_changes_from_the_clean_stack": {"Hf83": 0.01, "Hf164": -0.02, "Hf138": -0.04}, "spin_on_the_near_atoms_muB": 0.0, "shift_of_the_oxide's_bands_eV_by_distance_from_that_interface": {"4 Å": -0.2, "6 Å": -0.35, "10 Å": -0.38, "13 Å": -0.35, "15 Å": -0.16}}, "r²SCAN": {"oxide_edges_nearest_the_defect_in_the_clean_stack_eV": {"valence": -2.43, "conduction": 2.02}, "those_edges_as_the_layer_of_defects_shifts_them_eV": {"valence": -2.85, "conduction": 1.59}, "peaks_that_it_adds_in_that_gap": "none found", "bader_electrons_gained_by_the_electrode": 0.75, "bader_charges": {"Hf83": 2.66, "Hf164": 2.65, "Hf138": 2.67}, "their_changes_from_the_clean_stack": {"Hf83": 0.01, "Hf164": -0.02, "Hf138": -0.04}, "spin_on_the_near_atoms_muB": 0.0, "shift_of_the_oxide's_bands_eV_by_distance_from_that_interface": {"4 Å": -0.2, "6 Å": -0.34, "10 Å": -0.37, "13 Å": -0.34, "15 Å": -0.16}}}, "run_times": ["search of the defect's forms with the learned potential PET-MAD, 3 runs (203 to 205 atoms): 286 to 657 s each on 16 vCPUs (AMD EPYC).", "relaxation with r²SCAN, 23 runs (203 to 205 atoms): 102 to 1,843 s each on 16 vCPUs (AMD EPYC).", "single point with r²SCAN, 9 runs (203 to 205 atoms): 448 to 1,947 s each on 16 vCPUs (AMD EPYC).", "relaxations with a learned potential, and not DFT, 3 runs (203 to 205 atoms): 6 to 16 s each on one shared H100.", "single point with HSE06, 5 runs (203 to 205 atoms): 61 to 1,235 s each on one H200.", "relaxation with HSE06, 2 runs (203 to 204 atoms): 29 to 37 s each on one H100.", "relaxation with HSE06, 3 runs (203 to 204 atoms): 33 to 55 s each on one H200.", "single point with HSE06, 2 runs (203 to 205 atoms): 64 to 74 s each on one H100.", "single point with LAK, 5 runs (203 to 205 atoms): 3,308 to 6,884 s each on 16 vCPUs (AMD EPYC).", "survey of an interstitial's places with the learned potential PET-MAD, 2 runs (205 atoms): 71 to 124 s each on 16 vCPUs (AMD EPYC).", "single point with PBEsol, 3 runs (204 to 205 atoms): 479 to 1,078 s each on 16 vCPUs (AMD EPYC, Intel Xeon)."]}